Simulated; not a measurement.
{"formula": "C10H9N3O2", "space_group": "P2_1", "property": "orbital make-up of the electronic states", "method": {"name": "r²SCAN+rVV10, with Löwdin's projections of the states", "program": "our DFT code", "known_error": "In our tests on 61 crystals, our DFT code and VASP agreed within 0.05 eV on a centre and 1 point on a share nine times in ten, but another choice of orbitals often changes a share by 10 to 60% of itself, and typically moves a centre by 0.1 eV, or by 0.3 for an early metal's d and 0.7 for a metal's p."}, "notes": ["Our DFT code projects the states on free atoms' orbitals, made orthogonal by Löwdin's method, and our own script averages over energy, so counts and shares are approximate.", "A shell's centre is the mean energy of the middle 80% of its filled states, over all its element's atoms, and its marks are the means around their 10% and 90% points. Its count includes its share of the bonds, so a formally empty shell has one too.", "What a shell has below the lowest energy that is counted, as in the 2s bands of N, O and F, is left out, so its count can be short.", "Energies are from the valence-band top, and states are counted down to −12 eV. A shell may have gaps between its marks, so its centre is a mean and needn't be a level. Weight in a distant band can pull a mark far out, and the centre too.", "The shares of the highest filled and the lowest empty state are means over any states that are degenerate with them. Those within 0.3 eV can differ, since a flatter band nearby can outweigh that state.", "The rest of the states lies in shells that aren't named, such as most elements' outer s, or in no orbital, as between the atoms.", "The remaining notes are on the crystal's structure and ground state.", "In a crystal of molecules, the gap in r²SCAN+rVV10 was typically 35 to 45% narrower than by G₀W₀ in our tests."], "values": {"filled_shells": {"C 2p": {"electrons_per_atom": 2.7, "centre_eV": -4.42, "lower_mark_eV": -9.0, "upper_mark_eV": -0.5}, "H 1s": {"electrons_per_atom": 0.7, "centre_eV": -5.57, "lower_mark_eV": -9.5, "upper_mark_eV": -2.5}, "O 2p": {"electrons_per_atom": 4.7, "centre_eV": -3.12, "lower_mark_eV": -7.5, "upper_mark_eV": -0.2}, "N 2p": {"electrons_per_atom": 3.4, "centre_eV": -4.08, "lower_mark_eV": -9.9, "upper_mark_eV": -0.9}}, "shares_within_0.3_eV_of_the_valence_band_top_percent": {"C 2p": 49, "O 2p": 45, "N 2p": 4, "H 1s": 1, "the rest": 2}, "shares_within_0.3_eV_of_the_conduction_band_bottom_percent": {"C 2p": 76, "O 2p": 14, "N 2p": 3, "H 1s": 2, "the rest": 5}, "shares_of_the_highest_filled_state_percent": {"C 2p": 94, "O 2p": 5}, "shares_of_the_lowest_empty_state_percent": {"C 2p": 76, "O 2p": 15, "N 2p": 3, "H 1s": 1, "the rest": 5}}, "structure": {"cell": {"a": 4.134, "b": 18.96, "c": 5.732, "beta": 95.37}, "sites": [["C", "2a", -0.0317, 0.0015, 0.4916], ["C", "2a", 0.0993, 0.3229, 0.7328], ["C", "2a", 0.0598, 0.1128, 0.1873], ["C", "2a", 0.1333, 0.5558, 0.8882], ["C", "2a", 0.0978, 0.8117, 0.942], ["C", "2a", 0.1801, 0.5, 0.7372], ["C", "2a", 0.1623, 0.0582, 0.5669], ["C", "2a", 0.2089, 0.1142, 0.4156], ["C", "2a", 0.3895, 0.4381, 0.818], ["C", "2a", 0.4133, 0.1757, 0.4938], ["H", "2a", 0.0702, 0.4587, 0.388], ["H", "2a", 0.0982, 0.1564, 0.0707], ["H", "2a", 0.1738, 0.3152, 0.5587], ["H", "2a", 0.2503, 0.5555, 0.0654], ["H", "2a", 0.2319, 0.7901, 0.8055], ["H", "2a", 0.274, 0.0602, 0.7451], ["H", "2a", 0.305, 0.7131, 0.2481], ["H", "2a", 0.548, 0.4506, 0.9751], ["H", "2a", 0.5399, 0.4216, 0.681], ["O", "2a", 0.4428, 0.6693, 0.2917], ["O", "2a", 0.4416, 0.2277, 0.3703], ["N", "2a", 0.0718, 0.3708, 0.0816], ["N", "2a", 0.0887, 0.7805, 0.1544], ["N", "2a", 0.1972, 0.3768, 0.8723]], "relaxed_in": "r²SCAN+rVV10", "starting_structure": "a measured one from the Crystallography Open Database"}, "ground_state": {"method": "r²SCAN+rVV10", "program": "our DFT code", "energy_above_hull_meV_per_atom": 220, "magnetic_order": "none"}, "notes_on_the_results": {"notes": ["The remaining notes are on the crystal's structure and ground state.", "Its volume ends 6% smaller than in the measured structure from which it began. The calculation leaves out thermal and zero-point expansion."]}, "run_times": {"this_property": ["Our DFT code, r²SCAN+rVV10 single point with density of states (48 atoms, 90 k-points, 420-point k-mesh for the density of states): 5.8 min on 16 vCPUs (Intel Xeon)."]}}